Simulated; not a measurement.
{"formula": "V2Ni", "space_group": "Fmmm", "property": "optical response and colour of a metal", "method": {"name": "r²SCAN", "program": "dft", "known_error": "In our tests on 21 metals, its reflectance near 633 nm missed the measured one by 4 percentage points in the median, but by 19 to 28 in copper, TiN and AuAl₂, and in an earlier test by 38 in VN."}, "notes": ["The spectrum is that of independent particles, without local fields or spin–orbit coupling. The free electrons' damping isn't calculated, but taken as 0.1 eV. The transitions between bands are smeared by 0.1 eV, and their lifetimes, which would smooth peaks and dips, are left out.", "A reflectance is a flat surface's at normal incidence, and the colour is that of its mirror reflection in daylight. They and ε are means over polarisations. The film is free-standing and has that mean ε, and the sunlight is AM1.5G. The sphere is far smaller than the wavelength, and a value for a range is a mean over photon energy. The dip is the lowest clear local minimum from 390 to 750 nm, and its place is only rough.", "The lowest plasmon is taken as the first energy at which ε₁ rises through zero with an ε₂ under 2, or under 5 if that zero is sharp. The strongest peak of energy loss can lie far higher. Over 8 eV ε₁ often grazes zero, so the plasmon can be many eV wide, and another zero could have counted. Its energy hasn't been tested against measurement."], "values": {"unscreened_plasma_energy_of_free_electrons_eV": 5.41, "least_unscreened_plasma_energy_over_polarisations_eV": 4.64, "polarisation_of_plasmon_and_onset": "along a", "lowest_plasmon_eV": 14.01, "interband_onset_eV": null, "reflectance_percent": {"450 nm": 53, "550 nm": 58, "633 nm": 63, "650 nm": 64}, "permittivity_at_633_nm": {"ε1": -6.8, "ε2": 27}, "dip_in_reflectance": {"wavelength_nm": 460, "reflectance_percent": 53}, "interband_ε2": {"0.5 eV": 75, "0.75 eV": 56, "1 eV": 55, "1.25 eV": 52, "1.5 eV": 39, "2 eV": 25, "3 eV": 25, "5 eV": 9.8}, "plasmonic_quality_−ε1/ε2_at_633_nm": 0.25, "colour_CIELAB": {"L*": 81, "a*": 2, "b*": 5, "C*": 5}, "sunlight_absorbed_by_an_opaque_piece_percent": 35, "daylight_through_a_10_nm_film_percent": 18, "width_of_hyperbolic_range_eV": 0.0, "absorption_of_a_small_sphere_in_water_um2_per_um3": {"400 to 700 nm": 11, "700 to 1350 nm": 3.3}, "mean_interband_ε2_from_800_to_2500_nm": 54}, "structure": {"cell": {"a": 3.236, "b": 3.838, "c": 11.72}, "sites": [["V", "8i", 0, 0, 0.3386], ["Ni", "4a", 0, 0, 0]], "relaxed_in": "r²SCAN", "starting_structure": "a calculated one from the Alexandria database"}, "ground_state": {"method": "r²SCAN", "program": "dft", "energy_above_hull_meV_per_atom": 46, "magnetic_order": "none"}, "notes_on_the_results": {"notes": ["The free electrons' plasma energy is 5.41 eV (6.7 along a, 4.7 along b and 4.6 along c). The plasmon is given for light polarised along a, where the crystal conducts best. That polarisation's ε₁ first rises through zero at 2.14 eV, but with an ε₂ of 25 that is too damped to count as a plasmon. The lowest zero that is sharp, or has little loss, is the plasmon at 14.01 eV.", "Up to 8 eV, the mean ε₂ of the transitions between bands has a local peak of 30 at 3.2 eV. For light polarised along a, the ε₂ of the transitions between bands is already over 1 at 0.3 eV, the lowest energy that is looked at, so no onset is given. A clear window, in which it stays under 1 just above the plasmon, is looked for only where the plasmon lies under 5 eV.", "At 633 nm, depending on the polarisation, it reflects 60% along a, 65% along b and 64% along c, a contrast of 5 points.", "The absorption of a small sphere of it in water has no strong, clear peak between 0.5 and 5 eV, but rises to 44 μm² per μm³ by 5 eV. The sphere's plasmon needs ε₁ near −3.5 and a small ε₂.", "From 2.38 eV to 2.73 eV, ε₁ is negative for one polarisation and positive for another, and that is the widest of several such stretches. But to count as hyperbolic it has to be larger in size than ε₂ in both, and no such range is 0.05 eV wide. Within that stretch it comes nearest at 2.52 eV, where ε is −4.2 + 25i along a, −2.7 + 20i along b and 3.2 + 18i along c."]}, "run_times": {"this_property": ["r²SCAN single point with independent-particle optics (3 atoms, 1,568 k-points, 784-point k-mesh for the optics, 51 bands, k·p interpolation between the k-points): 55 s on 4 vCPUs (Intel Xeon)."]}}